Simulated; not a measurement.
{"pair": "N–Sn", "atomic_numbers": [7, 50], "series": ["Short-range repulsion between N and another atom", "Short-range repulsion between Sn and another atom"], "about": "The energy of two neutral atoms as they're pushed together, over that of the separate atoms in the same method. It sets how an ion scatters and slows in plasma etching, sputtering and implantation. Each value is that of the lowest electronic state found with the nuclei at rest. A real collision can be too fast to stay in that state, and can eject electrons, and in a solid the neighbours change the last few eV.", "method": "All-electron calculations in PySCF, spin-unrestricted, with scalar relativity (spin-free X2C), Gaussian nuclei, density fitting and no spin–orbit coupling. The basis is Dyall's uncontracted all-electron triple-zeta one, to which we added even-tempered diffuse functions, and d and f functions in its gaps. It has no counterpoise correction. Of the functionals, r²SCAN is the main one, and only ωB97M-V has a term for dispersion.", "search": "At each distance r²SCAN searched the spins and the numbers of filled σ, π, δ and φ orbitals, in the like double-zeta basis, with real orbitals and the symmetry C2v. It moved one electron at a time, tried the neighbouring distances' configurations and orbitals, and tried opposite spins on the two atoms. The other methods ranked up to twelve of its configurations within 2 eV of its lowest, in that basis. Its own lowest few and each of theirs were then run in the triple-zeta basis, where each method gives its lowest. They all start from r²SCAN's orbitals, so they can miss a state that it puts higher or lacks, as where Hartree–Fock would part the two spins further, or slide into another of the same symmetry. No solution's stability was tested, so one may be a saddle point, and too high. For each free atom, up to eight within 2 eV were run in every method. A d-block atom was also run from every high-spin filling of its s and d orbitals, and of their hybrids. Under about 100 eV, Hartree–Fock then made a like search of its own for the pair, and gives the lower of its two results. MP2 and CCSD(T) weren't run on that search's states.", "correlated_methods": "CCSD(T) is unrestricted MP2 in the triple-zeta basis, plus the difference between CCSD(T) and MP2 in the double-zeta one, without its highest empty orbitals. For the pair it's the lowest over the configurations that are lowest in r²SCAN, ωB97M-V or MP2. A run with an amplitude over 0.6 has broken down, and isn't counted, for the pair or for an atom. CCSD(T) also needs the same Hartree–Fock determinant in both bases. So under 100 eV it isn't given where a jump in the difference between their MP2 correlation energies suggests otherwise, as at about 0.2% of points. MP2 and CCSD(T) correlate the outer 27 of the 57 electrons, and are given only at distances where a gap still lies between those and the rest. In MP2 tests of four heavy pairs that freeze shallow shells, that raised the repulsion by up to 4% at 20 to 110 eV, and by up to 16% at a few eV.", "formulas": "ZBL, Kr–C and Molière aren't calculations of this pair. They're the general screened Coulomb formulas that simulators of sputtering and implantation use, with the last two on Firsov's screening length, as in SDTrimSP's manual (Mutzke et al., report IPP 2019-02).", "numerical_checks": "A sample of 89 pairs was searched again, about twice as widely. Atoms with open d shells are the hardest to search, and there is one such atom in 39 of those pairs, and two in 14. Of the sample's 1845 distances, the second search was over 0.05 eV lower at 5 (at worst by 0.08 eV, for Mg–La at 2.2 Å, or 4% of its energy of 2.11 eV), and the first at 4 (at worst by 0.12 eV, for Br–Zr at 2 Å, or 7.1% of its energy of -1.67 eV). At 24 test geometries of 12 pairs, a much finer grid, exact integrals on the same density, and dropping fewer nearly dependent functions each moved r²SCAN's repulsion by at most 0.004 eV, and at most 0.7%.", "lab_check": "This sort of pair hasn't been checked against measurements, which we have only for pairs of noble gases. Pairs of noble gases missed our check against 26 curves of 14 pairs, which were fitted to the scattering of fast beams between 1954 and 1974, and mostly come from one review (Leonas, Sov. Phys. Usp. 15, 266 (1973)). At the middles of those curves, from 0.4 to 78 eV, r²SCAN's closest approach is off by a mean 5.4% (the mark was 5%, the signed mean is +3.7% and the worst 13%), CCSD(T)'s by 5.4% and the ZBL formula's by 9.7%. In its changes between pairs, of a mean 0.61 Å, r²SCAN is off by 21% (the mark was a third), with the right sign in 219 of the 222 over 0.1 Å.", "free_atoms_in_r²SCAN": {"N": {"spin": 3, "highest_filled_level_eV": -8.89}, "Sn": {"spin": 2, "highest_filled_level_eV": -4.41}}, "energies_eV": [{"distance_Å": 0.15, "r²SCAN": 11427.9, "LDA": 11415.3, "PBE0": 11425.7, "ωB97M-V": 11428.3, "Hartree–Fock": 11438.0, "MP2": 11432.2, "CCSD(T)": 11432.8, "ZBL": 11520.7, "Kr–C": 11257.0, "Molière": 10807.1}, {"distance_Å": 0.2, "r²SCAN": 6651.2, "LDA": 6639.6, "PBE0": 6650.0, "ωB97M-V": 6652.3, "Hartree–Fock": 6662.7, "MP2": 6657.2, "CCSD(T)": 6657.6, "ZBL": 6602.0, "Kr–C": 6468.8, "Molière": 6267.5}, {"distance_Å": 0.25, "r²SCAN": 4128.1, "LDA": 4118.3, "PBE0": 4127.2, "ωB97M-V": 4128.9, "Hartree–Fock": 4137.8, "MP2": 4131.8, "CCSD(T)": 4132.4, "ZBL": 4109.9, "Kr–C": 4055.9, "Molière": 4004.3}, {"distance_Å": 0.3, "r²SCAN": 2704.5, "LDA": 2695.8, "PBE0": 2703.8, "ωB97M-V": 2705.2, "Hartree–Fock": 2712.8, "MP2": 2707.0, "CCSD(T)": 2707.5, "ZBL": 2705.3, "Kr–C": 2690.4, "Molière": 2731.0}, {"distance_Å": 0.35, "r²SCAN": 1867.3, "LDA": 1859.3, "PBE0": 1866.7, "ωB97M-V": 1868.1, "Hartree–Fock": 1874.7, "MP2": 1869.4, "CCSD(T)": 1869.8, "ZBL": 1855.7, "Kr–C": 1857.0, "Molière": 1950.0}, {"distance_Å": 0.4, "r²SCAN": 1345.4, "LDA": 1338.1, "PBE0": 1344.8, "ωB97M-V": 1346.1, "Hartree–Fock": 1352.1, "MP2": 1347.3, "CCSD(T)": 1347.6, "ZBL": 1314.6, "Kr–C": 1320.9, "Molière": 1439.0}, {"distance_Å": 0.45, "r²SCAN": 991.3, "LDA": 985.0, "PBE0": 990.5, "ωB97M-V": 991.7, "Hartree–Fock": 995.8, "MP2": 992.3, "CCSD(T)": 992.5, "ZBL": 955.9, "Kr–C": 962.3, "Molière": 1087.8}, {"distance_Å": 0.5, "r²SCAN": 734.6, "LDA": 728.7, "PBE0": 733.7, "ωB97M-V": 734.8, "Hartree–Fock": 738.5, "MP2": 735.0, "CCSD(T)": 735.3, "ZBL": 710.1, "Kr–C": 715.1, "Molière": 837.3}, {"distance_Å": 0.6, "r²SCAN": 410.9, "LDA": 406.1, "PBE0": 410.3, "ωB97M-V": 411.1, "Hartree–Fock": 415.0, "MP2": 411.0, "CCSD(T)": 411.6, "ZBL": 412.3, "Kr–C": 414.2, "Molière": 515.4}, {"distance_Å": 0.7, "r²SCAN": 240.1, "LDA": 236.1, "PBE0": 239.7, "ωB97M-V": 240.3, "Hartree–Fock": 244.4, "MP2": 240.0, "CCSD(T)": 240.8, "ZBL": 252.1, "Kr–C": 252.2, "Molière": 328.4}, {"distance_Å": 0.8, "r²SCAN": 146.0, "LDA": 142.5, "PBE0": 145.7, "ωB97M-V": 146.2, "Hartree–Fock": 150.4, "MP2": 146.0, "CCSD(T)": 146.7, "ZBL": 160.2, "Kr–C": 159.6, "Molière": 214.3}, {"distance_Å": 0.9, "r²SCAN": 91.46, "LDA": 88.46, "PBE0": 91.23, "ωB97M-V": 91.6, "Hartree–Fock": 95.72, "MP2": 91.46, "CCSD(T)": 92.09, "ZBL": 104.9, "Kr–C": 104.1, "Molière": 142.2}, {"distance_Å": 1.0, "r²SCAN": 57.79, "LDA": 54.96, "PBE0": 57.61, "ωB97M-V": 57.92, "Hartree–Fock": 62.37, "MP2": 57.39, "CCSD(T)": 58.22, "ZBL": 70.3, "Kr–C": 69.46, "Molière": 95.56}, {"distance_Å": 1.1, "r²SCAN": 35.47, "LDA": 32.92, "PBE0": 35.36, "ωB97M-V": 35.61, "Hartree–Fock": 40.0, "MP2": 35.08, "CCSD(T)": 35.82, "ZBL": 48.08, "Kr–C": 47.19, "Molière": 64.89}, {"distance_Å": 1.2, "r²SCAN": 20.67, "LDA": 18.39, "PBE0": 20.62, "ωB97M-V": 20.83, "Hartree–Fock": 25.02, "MP2": 20.42, "CCSD(T)": 20.97, "ZBL": 33.46, "Kr–C": 32.52, "Molière": 44.44}, {"distance_Å": 1.3, "r²SCAN": 10.99, "LDA": 8.951, "PBE0": 11.01, "ωB97M-V": 11.18, "Hartree–Fock": 15.13, "MP2": 10.92, "CCSD(T)": 11.26, "ZBL": 23.64, "Kr–C": 22.67, "Molière": 30.64}, {"distance_Å": 1.4, "r²SCAN": 4.845, "LDA": 2.993, "PBE0": 4.902, "ωB97M-V": 5.045, "Hartree–Fock": 8.777, "MP2": 4.923, "CCSD(T)": 5.085, "ZBL": 16.95, "Kr–C": 15.94, "Molière": 21.26}, {"distance_Å": 1.5, "r²SCAN": 1.088, "LDA": -0.616, "PBE0": 1.177, "ωB97M-V": 1.299, "Hartree–Fock": 4.86, "MP2": 1.292, "CCSD(T)": 1.299, "ZBL": 12.3, "Kr–C": 11.3, "Molière": 14.82}, {"distance_Å": 1.6, "r²SCAN": -1.078, "LDA": -2.667, "PBE0": -0.961, "ωB97M-V": -0.857, "Hartree–Fock": 2.562, "MP2": -0.686, "CCSD(T)": -0.88, "ZBL": 9.041, "Kr–C": 8.051, "Molière": 10.38}, {"distance_Å": 1.8, "r²SCAN": -2.662, "LDA": -4.095, "PBE0": -2.493, "ωB97M-V": -2.409, "Hartree–Fock": 0.542, "MP2": -1.872, "ZBL": 5.043, "Kr–C": 4.149, "Molière": 5.15}], "closest_approach": {"about": "The turning point of a head-on collision with that energy in the centre-of-mass frame, by interpolating each method's energies.", "values": [{"energy_eV": 1, "distance_Å": {"r²SCAN": 1.503, "LDA": 1.448, "PBE0": 1.506, "ωB97M-V": 1.511, "Hartree–Fock": 1.727, "MP2": 1.511, "CCSD(T)": 1.51, "ZBL": 2.43, "Kr–C": 2.244, "Molière": 2.281}, "formulas'_errors_in_%_of_r²SCAN's_distance": {"ZBL": 61.6, "Kr–C": 49.3, "Molière": 51.7}, "of_the_methods_but_Hartree–Fock": {"spread_in_%_of_r²SCAN's_distance": 4.2, "against_ZBL": "all stop the atoms closer together"}}, {"energy_eV": 3, "distance_Å": {"r²SCAN": 1.443, "LDA": 1.4, "PBE0": 1.444, "ωB97M-V": 1.448, "Hartree–Fock": 1.577, "MP2": 1.446, "CCSD(T)": 1.449, "ZBL": 1.99, "Kr–C": 1.9, "Molière": 1.957}, "formulas'_errors_in_%_of_r²SCAN's_distance": {"ZBL": 37.9, "Kr–C": 31.7, "Molière": 35.6}, "of_the_methods_but_Hartree–Fock": {"spread_in_%_of_r²SCAN's_distance": 3.4, "against_ZBL": "all stop the atoms closer together"}}, {"energy_eV": 10, "distance_Å": {"r²SCAN": 1.313, "LDA": 1.286, "PBE0": 1.314, "ωB97M-V": 1.316, "Hartree–Fock": 1.377, "MP2": 1.313, "CCSD(T)": 1.317, "ZBL": 1.567, "Kr–C": 1.536, "Molière": 1.611}, "formulas'_errors_in_%_of_r²SCAN's_distance": {"ZBL": 19.3, "Kr–C": 16.9, "Molière": 22.6}, "of_the_methods_but_Hartree–Fock": {"spread_in_%_of_r²SCAN's_distance": 2.3, "against_ZBL": "all stop the atoms closer together"}}, {"energy_eV": 30, "distance_Å": {"r²SCAN": 1.132, "LDA": 1.117, "PBE0": 1.132, "ωB97M-V": 1.133, "Hartree–Fock": 1.162, "MP2": 1.13, "CCSD(T)": 1.134, "ZBL": 1.231, "Kr–C": 1.222, "Molière": 1.306}, "formulas'_errors_in_%_of_r²SCAN's_distance": {"ZBL": 8.7, "Kr–C": 7.9, "Molière": 15.3}, "of_the_methods_but_Hartree–Fock": {"spread_in_%_of_r²SCAN's_distance": 1.5, "against_ZBL": "all stop the atoms closer together"}}, {"energy_eV": 100, "distance_Å": {"r²SCAN": 0.881, "LDA": 0.874, "PBE0": 0.88, "ωB97M-V": 0.881, "Hartree–Fock": 0.89, "MP2": 0.881, "CCSD(T)": 0.882, "ZBL": 0.912, "Kr–C": 0.91, "Molière": 0.988}, "formulas'_errors_in_%_of_r²SCAN's_distance": {"ZBL": 3.5, "Kr–C": 3.3, "Molière": 12.2}, "of_the_methods_but_Hartree–Fock": {"spread_in_%_of_r²SCAN's_distance": 0.9, "against_ZBL": "all stop the atoms closer together"}}, {"energy_eV": 300, "distance_Å": {"r²SCAN": 0.658, "LDA": 0.655, "PBE0": 0.657, "ωB97M-V": 0.658, "Hartree–Fock": 0.66, "MP2": 0.658, "CCSD(T)": 0.658, "ZBL": 0.664, "Kr–C": 0.664, "Molière": 0.721}, "formulas'_errors_in_%_of_r²SCAN's_distance": {"ZBL": 0.9, "Kr–C": 1.0, "Molière": 9.6}, "of_the_methods_but_Hartree–Fock": {"spread_in_%_of_r²SCAN's_distance": 0.5, "against_ZBL": "all stop the atoms closer together"}}, {"energy_eV": 1000, "distance_Å": {"r²SCAN": 0.4486, "LDA": 0.4475, "PBE0": 0.4484, "ωB97M-V": 0.4486, "Hartree–Fock": 0.4493, "MP2": 0.4487, "CCSD(T)": 0.4488, "ZBL": 0.4427, "Kr–C": 0.4438, "Molière": 0.4658}, "formulas'_errors_in_%_of_r²SCAN's_distance": {"ZBL": -1.3, "Kr–C": -1.1, "Molière": 3.8}, "of_the_methods_but_Hartree–Fock": {"spread_in_%_of_r²SCAN's_distance": 0.3, "against_ZBL": "all stop the atoms farther apart"}}, {"energy_eV": 3000, "distance_Å": {"r²SCAN": 0.2871, "LDA": 0.2867, "PBE0": 0.2871, "ωB97M-V": 0.2871, "Hartree–Fock": 0.2875, "MP2": 0.2872, "CCSD(T)": 0.2872, "ZBL": 0.2871, "Kr–C": 0.2862, "Molière": 0.2871}, "formulas'_errors_in_%_of_r²SCAN's_distance": {"ZBL": 0.0, "Kr–C": -0.3, "Molière": 0.0}, "of_the_methods_but_Hartree–Fock": {"spread_in_%_of_r²SCAN's_distance": 0.2, "against_ZBL": "they disagree on the sign"}}]}, "momentum_transfer_cross_section": {"about": "The classical scattering integral of 1 − cos θ over the impact area, at that energy in the centre-of-mass frame, by our own quadrature. A calculated curve counts only where it's positive, so the pair's attraction is left out. The nuclear stopping is the energy that the moving atom loses to one at rest, integrated over the impact area, and so is that area times half its loss in a head-on collision. It's for the elements' mean masses, and leaves out electronic stopping.", "values": [{"energy_eV": 100, "area_Å²": {"r²SCAN": 2.93, "LDA": 2.88, "PBE0": 2.92, "ωB97M-V": 2.93, "MP2": 2.92, "CCSD(T)": 2.94, "ZBL": 3.16, "Kr–C": 3.14, "Molière": 3.68}, "formulas'_errors_in_%_of_r²SCAN's_area": {"ZBL": 7.8, "Kr–C": 7.4, "Molière": 25.5}, "nuclear_stopping": {"N on Sn": {"energy_in_the_laboratory_eV": 112, "eV_Å²": {"r²SCAN": 61.8, "ZBL": 66.7}}, "Sn on N": {"energy_in_the_laboratory_eV": 948, "eV_Å²": {"r²SCAN": 524.0, "ZBL": 565.0}}}}, {"energy_eV": 300, "area_Å²": {"r²SCAN": 1.69, "LDA": 1.67, "PBE0": 1.69, "ωB97M-V": 1.69, "MP2": 1.69, "CCSD(T)": 1.69, "ZBL": 1.74, "Kr–C": 1.74, "Molière": 2.06}, "formulas'_errors_in_%_of_r²SCAN's_area": {"ZBL": 2.9, "Kr–C": 2.9, "Molière": 22.1}, "nuclear_stopping": {"N on Sn": {"energy_in_the_laboratory_eV": 335, "eV_Å²": {"r²SCAN": 107.0, "ZBL": 110.0}}, "Sn on N": {"energy_in_the_laboratory_eV": 2843, "eV_Å²": {"r²SCAN": 907.0, "ZBL": 933.0}}}}, {"energy_eV": 1000, "area_Å²": {"r²SCAN": 0.829, "LDA": 0.824, "PBE0": 0.828, "ωB97M-V": 0.829, "MP2": 0.829, "CCSD(T)": 0.829, "ZBL": 0.813, "Kr–C": 0.817, "Molière": 0.935}, "formulas'_errors_in_%_of_r²SCAN's_area": {"ZBL": -1.9, "Kr–C": -1.4, "Molière": 12.8}, "nuclear_stopping": {"N on Sn": {"energy_in_the_laboratory_eV": 1118, "eV_Å²": {"r²SCAN": 175.0, "ZBL": 172.0}}, "Sn on N": {"energy_in_the_laboratory_eV": 9475, "eV_Å²": {"r²SCAN": 1480.0, "ZBL": 1460.0}}}}, {"energy_eV": 3000, "area_Å²": {"r²SCAN": 0.369, "LDA": 0.367, "PBE0": 0.368, "ωB97M-V": 0.369, "MP2": 0.369, "CCSD(T)": 0.369, "ZBL": 0.364, "Kr–C": 0.364, "Molière": 0.384}, "formulas'_errors_in_%_of_r²SCAN's_area": {"ZBL": -1.3, "Kr–C": -1.2, "Molière": 4.3}, "nuclear_stopping": {"N on Sn": {"energy_in_the_laboratory_eV": 3354, "eV_Å²": {"r²SCAN": 233.0, "ZBL": 230.0}}, "Sn on N": {"energy_in_the_laboratory_eV": 28425, "eV_Å²": {"r²SCAN": 1980.0, "ZBL": 1950.0}}}}]}, "electronic_states": {"about": "In r²SCAN. The screening is the energy as a share of the bare nuclei's repulsion. The spin is the excess of electrons with one spin over those with the other, or 2S. Where S² is well over S(S + 1), the determinant mixes several spin states, and its spin needn't be the true ground state's. Other methods' spins are given where their lowest configuration's differs. A dipole is positive if the second atom's end is. The next configuration's energy is over the lowest's, and is given only where one that was run lies within 1 eV. It has to differ in its numbers of σ, π, δ or φ electrons, or of doubly filled orbitals.", "values": [{"distance_Å": 0.15, "screening": 0.34, "electrons": "24 σ, 25 π, 8 δ", "spin": 1, "S²": 0.75, "highest_filled_level_eV": -2.7, "dipole_D": -0.61, "starts_tried": 5}, {"distance_Å": 0.2, "screening": 0.264, "electrons": "24 σ, 25 π, 8 δ", "spin": 1, "S²": 0.76, "highest_filled_level_eV": -4.91, "dipole_D": -0.61, "starts_tried": 5}, {"distance_Å": 0.25, "screening": 0.205, "electrons": "24 σ, 25 π, 8 δ", "spin": 1, "S²": 0.76, "highest_filled_level_eV": -4.58, "dipole_D": -1.07, "starts_tried": 8}, {"distance_Å": 0.3, "screening": 0.161, "electrons": "24 σ, 25 π, 8 δ", "spin": 1, "S²": 0.76, "highest_filled_level_eV": -4.35, "dipole_D": -1.4, "starts_tried": 8}, {"distance_Å": 0.35, "screening": 0.13, "electrons": "24 σ, 25 π, 8 δ", "spin": 1, "S²": 0.76, "highest_filled_level_eV": -3.87, "dipole_D": -1.9, "starts_tried": 7}, {"distance_Å": 0.4, "screening": 0.107, "electrons": "24 σ, 25 π, 8 δ", "spin": 1, "S²": 0.76, "highest_filled_level_eV": -2.59, "dipole_D": -2.65, "starts_tried": 6}, {"distance_Å": 0.45, "screening": 0.0885, "electrons": "25 σ, 24 π, 8 δ", "spin": 1, "S²": 0.76, "highest_filled_level_eV": -3.27, "dipole_D": 3.16, "next_configuration_eV": 0.29, "starts_tried": 6}, {"distance_Å": 0.5, "screening": 0.0729, "electrons": "25 σ, 24 π, 8 δ", "spin": 1, "S²": 0.76, "highest_filled_level_eV": -3.35, "dipole_D": 2.6, "starts_tried": 6}, {"distance_Å": 0.6, "screening": 0.0489, "electrons": "25 σ, 24 π, 8 δ", "spin": 1, "S²": 0.75, "highest_filled_level_eV": -2.78, "dipole_D": 2.55, "starts_tried": 8}, {"distance_Å": 0.7, "screening": 0.0334, "electrons": "25 σ, 24 π, 8 δ", "spin": 1, "S²": 0.75, "highest_filled_level_eV": -2.26, "dipole_D": 2.74, "next_configuration_eV": 0.01, "starts_tried": 8}, {"distance_Å": 0.8, "screening": 0.0232, "electrons": "24 σ, 25 π, 8 δ", "spin": 1, "S²": 0.75, "highest_filled_level_eV": -1.74, "dipole_D": -1.43, "next_configuration_eV": 0.68, "starts_tried": 8}, {"distance_Å": 0.9, "screening": 0.0163, "electrons": "24 σ, 25 π, 8 δ", "spin": 1, "S²": 0.75, "highest_filled_level_eV": -1.96, "dipole_D": -1.04, "next_configuration_eV": 0.48, "starts_tried": 8}, {"distance_Å": 1.0, "screening": 0.0115, "electrons": "25 σ, 24 π, 8 δ", "spin": 1, "S²": 0.75, "highest_filled_level_eV": -2.33, "dipole_D": -1.35, "next_configuration_eV": 0.45, "starts_tried": 6}, {"distance_Å": 1.1, "screening": 0.00774, "electrons": "25 σ, 24 π, 8 δ", "spin": 1, "S²": 0.76, "highest_filled_level_eV": -3.42, "dipole_D": 0.17, "starts_tried": 6}, {"distance_Å": 1.2, "screening": 0.00492, "electrons": "25 σ, 24 π, 8 δ", "spin": 1, "S²": 0.76, "highest_filled_level_eV": -4.57, "dipole_D": 1.11, "starts_tried": 15}, {"distance_Å": 1.3, "screening": 0.00284, "electrons": "25 σ, 24 π, 8 δ", "spin": 1, "S²": 0.76, "highest_filled_level_eV": -5.49, "dipole_D": 1.72, "starts_tried": 13}, {"distance_Å": 1.4, "screening": 0.00135, "electrons": "25 σ, 24 π, 8 δ", "spin": 1, "S²": 0.76, "highest_filled_level_eV": -6.15, "dipole_D": 2.16, "starts_tried": 14}, {"distance_Å": 1.5, "screening": 0.000324, "electrons": "25 σ, 24 π, 8 δ", "spin": 1, "S²": 0.76, "highest_filled_level_eV": -6.61, "dipole_D": 2.54, "starts_tried": 14}, {"distance_Å": 1.6, "screening": -0.000342, "electrons": "25 σ, 24 π, 8 δ", "spin": 1, "S²": 0.77, "highest_filled_level_eV": -6.69, "dipole_D": 2.87, "starts_tried": 14}, {"distance_Å": 1.8, "screening": -0.000951, "electrons": "25 σ, 24 π, 8 δ", "spin": 1, "S²": 0.82, "highest_filled_level_eV": -6.1, "dipole_D": 3.46, "next_configuration_eV": 0.31, "starts_tried": 24}]}, "convergence_with_the_basis": [{"distance_Å": 0.3, "r²SCAN_eV": {"double_zeta": 2717.4, "triple_zeta": 2704.5, "quadruple_zeta": 2703.2}, "triple_over_quadruple_in_%": 0.0}, {"distance_Å": 0.7, "r²SCAN_eV": {"double_zeta": 244.7, "triple_zeta": 240.1, "quadruple_zeta": 239.6}, "triple_over_quadruple_in_%": 0.2}, {"distance_Å": 1.1, "r²SCAN_eV": {"double_zeta": 36.28, "triple_zeta": 35.47, "quadruple_zeta": 35.37}, "triple_over_quadruple_in_%": 0.3}, {"distance_Å": 1.4, "r²SCAN_eV": {"double_zeta": 5.039, "triple_zeta": 4.845, "quadruple_zeta": 4.822}, "triple_over_quadruple_in_%": 0.5}], "against_VASP": {"about": "How close VASP's PAW files can come. These are other runs than those above: r²SCAN without spin and with Fermi smearing of 0.3 eV, for the pair and its atoms, so that both codes treat spin and occupations alike. The values are free energies. VASP had its PBE-made files, a cubic box of 11 Å and the stated cutoff. Its error is against PySCF with all electrons, and includes those of its frozen cores, its overlapping spheres, its cutoff and its box, and that of PySCF's basis. The box's reached 3.5% in tests with Cs, at 3 eV. VASP's error is given as a percentage only where the all-electron repulsion is over 3 eV. A null is a run that didn't converge or finish, as VASP's may not where its spheres overlap far.", "values": [{"distance_Å": 0.7, "all_electrons_eV": 236.6, "VASP_eV": {"N and Sn at 400 eV": 149.3, "N and Sn_d at 400 eV": 229.2, "N_h_GW and Sn_sv_GW at 900 eV": 252.9}, "error_in_%": {"N and Sn at 400 eV": -36.9, "N and Sn_d at 400 eV": -3.2, "N_h_GW and Sn_sv_GW at 900 eV": 6.8}}, {"distance_Å": 0.8, "all_electrons_eV": 142.7, "VASP_eV": {"N and Sn at 400 eV": 103.6, "N and Sn_d at 400 eV": 146.2, "N_h_GW and Sn_sv_GW at 900 eV": 152.0}, "error_in_%": {"N and Sn at 400 eV": -27.3, "N and Sn_d at 400 eV": 2.5, "N_h_GW and Sn_sv_GW at 900 eV": 6.5}}, {"distance_Å": 0.9, "all_electrons_eV": 88.18, "VASP_eV": {"N and Sn at 400 eV": 70.05, "N and Sn_d at 400 eV": 91.84, "N_h_GW and Sn_sv_GW at 900 eV": 92.9}, "error_in_%": {"N and Sn at 400 eV": -20.6, "N and Sn_d at 400 eV": 4.1, "N_h_GW and Sn_sv_GW at 900 eV": 5.4}}, {"distance_Å": 1.0, "all_electrons_eV": 54.66, "VASP_eV": {"N and Sn at 400 eV": 45.53, "N and Sn_d at 400 eV": 56.0, "N_h_GW and Sn_sv_GW at 900 eV": 56.54}, "error_in_%": {"N and Sn at 400 eV": -16.7, "N and Sn_d at 400 eV": 2.4, "N_h_GW and Sn_sv_GW at 900 eV": 3.4}}, {"distance_Å": 1.1, "all_electrons_eV": 32.52, "VASP_eV": {"N and Sn at 400 eV": 27.92, "N and Sn_d at 400 eV": 32.15, "N_h_GW and Sn_sv_GW at 900 eV": 33.09}, "error_in_%": {"N and Sn at 400 eV": -14.1, "N and Sn_d at 400 eV": -1.1, "N_h_GW and Sn_sv_GW at 900 eV": 1.7}}, {"distance_Å": 1.2, "all_electrons_eV": 17.76, "VASP_eV": {"N and Sn at 400 eV": 15.53, "N and Sn_d at 400 eV": 16.86, "N_h_GW and Sn_sv_GW at 900 eV": 17.88}, "error_in_%": {"N and Sn at 400 eV": -12.6, "N and Sn_d at 400 eV": -5.1, "N_h_GW and Sn_sv_GW at 900 eV": 0.7}}, {"distance_Å": 1.3, "all_electrons_eV": 8.123, "VASP_eV": {"N and Sn at 400 eV": 7.059, "N and Sn_d at 400 eV": 7.352, "N_h_GW and Sn_sv_GW at 900 eV": 8.133}, "error_in_%": {"N and Sn at 400 eV": -13.1, "N and Sn_d at 400 eV": -9.5, "N_h_GW and Sn_sv_GW at 900 eV": 0.1}}, {"distance_Å": 1.4, "all_electrons_eV": 2.002, "VASP_eV": {"N and Sn at 400 eV": 1.494, "N and Sn_d at 400 eV": 1.543, "N_h_GW and Sn_sv_GW at 900 eV": 1.994}}, {"distance_Å": 1.5, "all_electrons_eV": -1.737, "VASP_eV": {"N and Sn at 400 eV": -1.968, "N and Sn_d at 400 eV": -1.945, "N_h_GW and Sn_sv_GW at 900 eV": -1.746}}, {"distance_Å": 1.6, "all_electrons_eV": -3.91, "VASP_eV": {"N and Sn at 400 eV": -4.0, "N and Sn_d at 400 eV": -3.976, "N_h_GW and Sn_sv_GW at 900 eV": -3.917}}, {"distance_Å": 1.8, "all_electrons_eV": -5.658, "VASP_eV": {"N and Sn at 400 eV": -5.643, "N and Sn_d at 400 eV": -5.637, "N_h_GW and Sn_sv_GW at 900 eV": -5.662}}, {"distance_Å": 2.0, "all_electrons_eV": -5.739, "VASP_eV": {"N and Sn at 400 eV": -5.727, "N and Sn_d at 400 eV": -5.723, "N_h_GW and Sn_sv_GW at 900 eV": -5.743}}]}, "notes_on_the_results": {"doubts": ["CCSD(T) isn't given at 1.8 Å, where its two bases seem to have ended in unlike determinants."]}, "run_times": ["a free atom's levels in PySCF, in r²SCAN and then Hartree–Fock, to choose its frozen core, 2 runs (1 atoms): 2 to 9 s each on 16 vCPUs (AMD EPYC).", "all-electron runs of a free atom in PySCF: a search of its configurations in r²SCAN, and then LDA, PBE0, ωB97M-V, Hartree–Fock, MP2 and CCSD(T), 2 runs (1 atoms): 7 to 44 s each on 16 vCPUs (AMD EPYC).", "all-electron runs of the pair at each distance in PySCF: a search of its configurations in r²SCAN, and then LDA, PBE0, ωB97M-V, Hartree–Fock, MP2 and CCSD(T) (2 atoms): 1,678 s on 32 vCPUs (AMD EPYC).", "a search of the pair's configurations, in all-electron Hartree–Fock in PySCF (2 atoms): 245 s on 16 vCPUs (AMD EPYC).", "a wider search of the pair's configurations, in all-electron r²SCAN in PySCF (2 atoms): 193 s on 32 vCPUs (Intel Xeon).", "all-electron r²SCAN single points without spin in PySCF, of the pair and its atoms (2 atoms): 119 s on 16 vCPUs (Intel Xeon)."]}